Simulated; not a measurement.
{"formula": "Mg3O(CO3)2", "space_group": "I-42m", "property": "elastic stiffness", "method": {"name": "r²SCAN, from the stresses under strains of about 1% with the atoms relaxed, at 0 K", "program": "dft", "known_error": "In our tests of r²SCAN on semiconductors and insulators without moments, the bulk modulus was typically 6% from the measured one (167 crystals), and the shear modulus 4%, mostly too high (57)."}, "notes": ["The constants are the independent ones, in Voigt's notation, with x along a and y in the plane of a and b.", "The first three moduli are a polycrystal's, as Hill's means of Reuss's and Voigt's bounds, and they give the sound speeds and the Debye temperature. The hydrostatic bulk modulus is a single crystal's, in the limit of zero pressure. The minimum conductivity is Cahill's estimate of what vibrations alone would carry in the same solid fully disordered, at high temperature, and isn't the crystal's.", "An elastically stable crystal can still have unstable vibrations.", "The remaining notes are on the crystal's structure and ground state.", "The gap in r²SCAN is typically 20 to 30% too narrow, by our tests."], "structure": {"cell": {"a": 8.836, "c": 8.086}, "sites": [["Mg", "4d", 0, 0.5, 0.25], ["Mg", "8f", 0.2829, 0, 0], ["C", "8i", 0.244, 0.244, 0.2763], ["O", "4c", 0, 0.5, 0], ["O", "8i", 0.1818, 0.1818, 0.8903], ["O", "16j", 0.1193, 0.2967, 0.2224]], "relaxed_in": "r²SCAN", "starting_structure": "a calculated one from the Alexandria database"}, "values": {"bulk_modulus_GPa": 77.8, "shear_modulus_GPa": 39.1, "young_modulus_GPa": 101, "poisson_ratio": 0.28, "elastically_stable": true, "elastic_constants_GPa": {"C11": 122, "C12": 64.8, "C13": 49.2, "C33": 129, "C44": 43.9, "C66": 40.3}, "density_g_per_cm3": 2.2, "hydrostatic_bulk_modulus_GPa": 77.8, "bulk_modulus_bounds_GPa": [77.8, 77.8], "shear_modulus_bounds_GPa": [38.6, 39.7], "universal_anisotropy_index": 0.14, "bulk_over_shear_modulus": 1.99, "young_moduli_along_x_y_z_GPa": [83.2, 83.2, 103], "linear_compressibilities_along_x_y_z_per_TPa": [4.13, 4.13, 4.59], "longitudinal_sound_speed_km_per_s": 7.69, "transverse_sound_speed_km_per_s": 4.22, "mean_sound_speed_km_per_s": 4.7, "debye_temperature_K": 593, "minimum_lattice_thermal_conductivity_W_per_m_K": 1.6}, "ground_state": {"method": "r²SCAN", "program": "dft", "energy_above_hull_meV_per_atom": 103, "magnetic_order": "none"}, "run_times": {"this_property": ["r²SCAN relaxation in a fixed cell for the elastic constants, 5 runs (24 atoms, 4×4×4 k-mesh): from 10 s (2 steps) to 22 s (5 steps) on 16 vCPUs (AMD EPYC), summing to 88 s."]}}